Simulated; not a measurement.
{"formula": "SmAlO3", "space_group": "Pnma", "property": "the elastic constants, and the bulk, shear and Young's moduli", "method": {"name": "small strains, starting from the crystal as relaxed in BLYP", "program": "our DFT code", "run_in": "BLYP", "as_run": ["Our DFT code strained the relaxed crystal, in BLYP."], "in_general": "The cell is strained slightly along each independent direction, its atoms are relaxed, and the elastic constants are read from the stresses, in the ground state's own method and magnetic order. The moduli are Hill's means for a dense polycrystal at 0 K. They say how a perfect crystal gives at first, and nothing of when it yields or breaks. Our DFT code, VASP or ABINIT gives the forces and stresses, and our own scripts fit the constants to them. Outside our DFT code they also relax the atoms, and they correct VASP's stress for its cutoff.", "caveats": ["Our PAW files hold the 4f electrons of Sm in the core, as those of a trivalent ion, so its 4f moments and levels are left out unless a method treats that shell by name."]}, "notes": ["Our DFT code strained the relaxed crystal, in BLYP."], "values": {"bulk_modulus_in_GPa": 171, "shear_modulus_in_GPa": 104, "Young's_modulus_in_GPa": 259}, "structure": {"cell": {"a": 5.423, "b": 7.611, "c": 5.361}, "sites": [["Sm", "4c", 0.039, 0.25, 0.4909], ["Al", "4a", 0, 0, 0], ["O", "4c", 0.4846, 0.25, 0.573], ["O", "8d", 0.2166, 0.5391, 0.7175]], "relaxed_in": "BLYP", "starting_structure": "a measured one from the Crystallography Open Database"}, "notes_on_the_results": {"notes": ["Elastic constants in GPa (atoms relaxed under strains of about 1%, x along a and y in the plane of a and b): C₁₁ = 253, C₁₂ = 109, C₁₃ = 95.5, C₂₂ = 283, C₂₃ = 131, C₃₃ = 347, C₄₄ = 130, C₅₅ = 81.6, C₆₆ = 141.", "A polycrystal, by Hill's mean: bulk modulus 171 GPa, shear modulus 104 GPa, Young's modulus 259 GPa, Poisson's ratio 0.25."]}, "run_times": {"this_calculation": ["Our DFT code, BLYP relaxation in a fixed cell for the elastic constants, 7 runs (20 atoms, 90 k-points): from 3 s (1 step) to 23 s (5 steps) on 16 vCPUs, summing to 1.7 min."]}}